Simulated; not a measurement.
{"formula": "Ca2PtO4", "space_group": "Cmmm", "property": "band gap under pressure", "method": {"name": "r²SCAN, from cells of slightly less and more volume with the shape and atoms relaxed, at 0 K", "program": "dft", "known_error": "In our tests of r²SCAN on nine mostly stiff crystals without moments, the gap's dE/d ln V was on average 1.0 eV from the measured one and its dE/dP 7 meV per GPa, though a soft crystal's error per GPa can be many times that."}, "notes": ["The slopes leave out spin–orbit coupling, which can change them.", "The remaining notes are on the crystal's structure and ground state.", "In our tests on compounds of Rh, Ir, Pd, Pt or Au with oxygen or a halogen, the gap in r²SCAN was typically 30 to 50% narrower than HSE06's, which may itself be too wide."], "caution": "Some of these results are doubtful; see the notes after them.", "values": {"gap_slope_with_pressure_meV_per_GPa": 7.5, "gap_slope_with_log_volume_eV": -0.78, "least_direct_gap_slope_with_log_volume_eV": -1.54, "hydrostatic_bulk_modulus_GPa": 105}, "structure": {"cell": {"a": 6.782, "b": 9.212, "c": 3.229}, "sites": [["Ca", "4e", 0.25, 0.25, 0], ["Pt", "2c", 0.5, 0, 0.5], ["O", "4g", 0.3115, 0, 0], ["O", "4j", 0, 0.2759, 0.5]], "relaxed_in": "r²SCAN", "starting_structure": "a calculated one, made by putting other elements into a structure from the Materials Project or the Crystallography Open Database and relaxing it with the learned potential PET-OMat"}, "ground_state": {"method": "r²SCAN", "program": "dft", "energy_above_hull_meV_per_atom": 6, "band_gap_eV": 1.69, "band_gap_with_spin_orbit_eV": 1.74, "magnetic_order": "none"}, "notes_on_the_results": {"notes": ["With 2% less and more volume (steps of 0.02 in ln V), and the shape and atoms relaxed, the pressure changes by +2.18 and −2.01 GPa, which is a bulk modulus of 105 GPa. Each 1% of volume changes a by 0.45%, b by 0.32% and c by 0.23%.", "The r²SCAN gap changes by +15 meV when squeezed and by −16 meV when stretched, so dE/d ln V is −0.78 eV and dE/dP is 7.5 meV per GPa.", "The least direct gap changes by +30 meV when squeezed and by −31 meV when stretched, so its dE/d ln V is −1.54 eV and its dE/dP is 14.7 meV per GPa.", "A slope of under 1 eV in the volume is within the method's error, so even its sign is unsure.", "The remaining notes are on the crystal's structure and ground state.", "The crystal lies 6 meV per atom above another structure of this formula, one from OQMD in space group Pbam."]}, "run_times": {"this_property": ["r²SCAN relaxation in a fixed cell, 6 runs (7 atoms, 384 k-points): from 6 s (1 step) to 8 s (2 steps) on 16 vCPUs (AMD EPYC), summing to 43 s.", "r²SCAN single point with band energies, 3 runs (7 atoms, bands at 82 k-points): from 10 s to 11 s (both of those: 96 k-points) on 4 vCPUs (AMD EPYC), summing to 31 s.", "Together these used 14 vCPU-minutes."]}}